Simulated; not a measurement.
{"formula": "PaSc3Ru3", "space_group": "R3m", "property": "electric field gradients and quadrupole couplings", "method": {"name": "r²SCAN", "program": "dft", "known_error": "In our tests on 74 crystals, 83 quadrupole couplings of various elements lay typically 10% from the measured ones, and within 25% four times in five, though small ones can be far off."}, "notes": ["The gradients are for atoms at rest. Vzz is the tensor's principal value of largest size. A coupling is the size of eQVzz/h, for the isotope's tabulated quadrupole moment Q (Stone, IAEA, INDC(NDS)-0833, 2021).", "Spin–orbit coupling is left out, which can move the gradients at and beside Pa. In our tests it moved some heavy elements' by next to nothing, and Bi's in Bi₂Se₃ by over half.", "The remaining notes are on the crystal's structure and ground state.", "Few compounds of Pa have been made, so a missing competing phase is likelier than usual.", "DFT can miss strong correlation in the 5f bands of protactinium, so the real states at the Fermi level may be quite different."], "caution": "Some of these results are doubtful; see the notes after them.", "structure": {"cell": {"a": 9.021, "c": 5.682}, "sites": [["Pa", "3a", 0, 0, 0], ["Sc", "9b", 0.1341, 0.8659, 0.4753], ["Ru", "9b", 0.1579, 0.8421, 0.9551]], "relaxed_in": "r²SCAN", "starting_structure": "a calculated one from the Alexandria database"}, "values": {"sites": {"Pa": {"Vzz_1e21_V_per_m2": null}, "Sc": {"Vzz_1e21_V_per_m2": 4.24, "asymmetry": 0.49, "Vzz_axis": "at right angles to c", "isotope": "45Sc", "quadrupole_coupling_size_MHz": 22.6, "highest_NQR_line_MHz": 4.71}, "Ru": {"Vzz_1e21_V_per_m2": 14.5, "asymmetry": 0.21, "isotope": "101Ru", "quadrupole_coupling_size_MHz": 161, "highest_NQR_line_MHz": 47.9}}}, "ground_state": {"method": "r²SCAN", "program": "dft", "energy_above_hull_meV_per_atom": 0, "magnetic_order": "none"}, "notes_on_the_results": {"notes": ["In 10²¹ V/m², Vzz comes out as −48.1 (asymmetry 0.00) at Pa. That isn't given as a value, since the f shell may be partly filled, and this calculation can't be relied on for which of its orbitals are filled.", "At Ru, a coarser mesh of k-points may change the gradient by up to a quarter, or by 0.04 × 10²¹ V/m² where it is small."]}, "run_times": {"this_property": ["r²SCAN single point with electric field gradients (7 atoms, 15×15×15 k-mesh): 45 s on 16 vCPUs (Intel Xeon).", "r²SCAN single point with electric field gradients (7 atoms, 1,372 k-points): 83 s on 4 vCPUs (Intel Xeon).", "Together these used 18 vCPU-minutes."]}}